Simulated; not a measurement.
{"formula": "Ca2CuO3", "space_group": "Immm", "property": "the elastic constants, and the bulk, shear and Young's moduli", "method": {"name": "small strains, starting from the crystal as relaxed in BLYP", "program": "our DFT code", "run_in": "BLYP", "as_run": ["Our DFT code strained the relaxed crystal, in BLYP."], "by_quantity": ["bulk modulus: BLYP, Hill's mean"], "in_general": "The cell is strained slightly along each independent direction, its atoms are relaxed, and the elastic constants are read from the stresses, in the ground state's own method and magnetic order. The moduli are Hill's means for a dense polycrystal at 0 K. They say how a perfect crystal gives at first, and nothing of when it yields or breaks. Our DFT code, VASP or ABINIT gives the forces and stresses, and our own scripts fit the constants to them. Outside our DFT code they also relax the atoms, and they correct VASP's stress for its cutoff."}, "notes": ["Our DFT code strained the relaxed crystal, in BLYP."], "values": {"bulk_modulus_in_GPa": 105, "shear_modulus_in_GPa": 55, "Young's_modulus_in_GPa": 141}, "structure": {"cell": {"a": 3.331, "b": 3.865, "c": 12.297}, "sites": [["Ca", "4i", 0, 0, 0.3503], ["Cu", "2a", 0, 0, 0], ["O", "2d", 0.5, 0, 0.5], ["O", "4i", 0, 0, 0.161]], "relaxed_in": "BLYP", "starting_structure": "a measured one from the Crystallography Open Database"}, "notes_on_the_results": {"notes": ["Elastic constants in GPa (atoms relaxed under strains of about 1%, x along a and y in the plane of a and b, averaged over magnetic domains): C₁₁ = 167, C₁₂ = 26.2, C₁₃ = 43.3, C₂₂ = 220, C₂₃ = 115, C₃₃ = 228, C₄₄ = 97.7, C₅₅ = 39.0, C₆₆ = 28.3.", "A polycrystal, by Hill's mean: bulk modulus 105 GPa, shear modulus 55.4 GPa, Young's modulus 141 GPa, Poisson's ratio 0.28."]}, "run_times": {"this_calculation": ["Our DFT code, BLYP relaxation in a fixed cell for the elastic constants, 9 runs (12 atoms, 11×11×11 k-mesh, spin-polarised): from 55 s to 2.2 min (both of those: 5 steps) on 16 vCPUs (AMD EPYC), summing to 13 min."]}}